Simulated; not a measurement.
{"formula": "SrInSnH", "space_group": "P3m1", "property": "electric field gradients and quadrupole couplings", "method": {"name": "r²SCAN+rVV10", "program": "dft", "known_error": "In our tests on 74 crystals, 83 quadrupole couplings of various elements lay typically 10% from the measured ones, and within 25% four times in five, though small ones can be far off."}, "notes": ["The gradients are for atoms at rest. Vzz is the tensor's principal value of largest size. A coupling is the size of eQVzz/h, for the isotope's tabulated quadrupole moment Q (Stone, IAEA, INDC(NDS)-0833, 2021).", "Spin–orbit coupling is left out, which can move the gradients at and beside In and Sn. In our tests it moved some heavy elements' by next to nothing, and Bi's in Bi₂Se₃ by over half.", "Our tests had no ²H.", "The remaining notes are on the crystal's structure and ground state.", "With spin–orbit coupling a gap in r²SCAN+rVV10 is usually too narrow, so it needn't be nearer the real one than the gap without."], "caution": "The crystal's structure or ground state is in some doubt; see the notes after the results.", "structure": {"cell": {"a": 4.653, "c": 5.185}, "sites": [["Sr", "1a", 0, 0, 0], ["In", "1b", "1/3", "2/3", 0.4262], ["Sn", "1c", "2/3", "1/3", 0.5816], ["H", "1b", "1/3", "2/3", 0.0571]], "relaxed_in": "r²SCAN+rVV10", "starting_structure": "a calculated one, made by putting other elements into a structure from the Materials Project or the Crystallography Open Database and relaxing it with the learned potential PET-OMat"}, "values": {"sites": {"Sr": {"Vzz_1e21_V_per_m2": 2.64, "asymmetry": 0.0, "isotope": "87Sr", "quadrupole_coupling_size_MHz": 19.5, "highest_NQR_line_MHz": 3.25}, "In": {"Vzz_1e21_V_per_m2": 7.63, "asymmetry": 0.0, "Vzz_axis": "along c (towards a neighbouring H)", "isotope": "115In", "quadrupole_coupling_size_MHz": 142, "highest_NQR_line_MHz": 23.7}, "Sn": {"Vzz_1e21_V_per_m2": -10.0, "asymmetry": 0.0}, "H": {"Vzz_1e21_V_per_m2": 0.33, "asymmetry": 0.0, "isotope": "2H", "quadrupole_coupling_size_MHz": 0.023, "highest_NQR_line_MHz": 0.017}}}, "ground_state": {"method": "r²SCAN+rVV10", "program": "dft", "energy_above_hull_meV_per_atom": 0, "magnetic_order": "none"}, "notes_on_the_results": {"notes": ["By Löwdin's projections, In's p orbital along the axis of Vzz holds 0.62 electrons, and the two across it 0.74 each on average. These counts move charge from anions to cations, so they compare only between sites with like neighbours, and to about 0.03 electron. In our tests an imbalance of under 0.2 electron followed the gradient poorly.", "The remaining notes are on the crystal's structure and ground state.", "At its size, the gap in r²SCAN+rVV10 is typically 20 to 40% too narrow, by our tests, and can be under half the real one."]}, "run_times": {"this_property": ["r²SCAN+rVV10 single point with electric field gradients (4 atoms, 448 k-points): 13 s on 4 vCPUs (Intel Xeon).", "r²SCAN+rVV10 single point (4 atoms, 448 k-points): 10 s on 4 vCPUs (Intel Xeon).", "Together these used 92 vCPU-seconds."]}}